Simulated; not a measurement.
{"formula": "Tl2CdNp3O12", "space_group": "C2/m", "property": "effective masses", "method": {"name": "r²SCAN without spin–orbit coupling or phonons, as the bare bands' conductivity masses, averaged over each edge's carriers at 300 K", "program": "The DFT code and BoltzTraP2 26.3.1"}, "notes": ["A carrier's mass is the harmonic mean over directions.", "The distance to the next band is the least at one k-point, among the states within 0.1 eV of the edge.", "The moments are held in their order, which a real crystal may have lost at 300 K. Another order, even of nearly the same energy, can halve or double a heavy mass.", "Values are capped at 50 mₑ. A heavier mass is only rough, and the interpolation's noise can make it far too light.", "In reality an actinide's 5f bands are much changed by spin–orbit coupling and by correlation, which are left out, so the figures for any edge that is made of them are only a rough guide.", "The remaining notes are on the crystal's structure and ground state.", "A partly filled 5f shell has several states in r²SCAN, and a calculation can end in one that is up to 0.1 eV per atom above the lowest, with another gap and another ranking of the magnetic orders. An order of the 5f electrons can distort a crystal far more here than it really does: in our tests it strained a cubic one by 3.5%.", "The ground state's moments on neptunium are the spins alone, without the orbital moments that spin–orbit coupling brings. The real moments on neptunium, and their order, may be quite different, or they may vanish.", "r²SCAN puts the filled 5f levels of neptunium too high and the empty ones too low, so the real gap may be much wider than r²SCAN's, as it was by 1.5 to 2 eV in our tests of three dioxides.", "With spin–orbit coupling a gap in r²SCAN is usually too narrow, so it needn't be nearer the real one than the gap without.", "r²SCAN can choose the wrong magnetic order, or give one to a crystal that really has none."], "caution": "Some of these results are doubtful; see the notes after them.", "values": {"electron_mass_mₑ": "over 50", "electron_masses_by_direction_mₑ": {"along b": 24, "at 4° from c": "over 50", "at 4° from the normal to the bc plane": "over 50"}, "electron_density_of_states_mass_mₑ": 24, "effective_density_of_conduction_states_at_300_K_per_cm3": 3e+21, "distance_to_the_next_conduction_band_of_its_spin_eV": 0.0, "hole_mass_mₑ": "over 50", "hole_masses_by_direction_mₑ": {"along a": "over 50", "along b": "over 50", "normal to the ab plane": "over 50"}, "hole_density_of_states_mass_mₑ": 20, "effective_density_of_valence_states_at_300_K_per_cm3": 2.3e+21, "distance_to_the_next_valence_band_of_its_spin_eV": 0.52}, "structure": {"cell": {"a": 13.005, "b": 8.031, "c": 7.562, "beta": 121.7}, "sites": [["Tl", "4i", 0.325, 0, 0.6443], ["Cd", "2a", 0, 0, 0], ["Np", "2c", 0, 0, 0.5], ["Np", "4e", 0.25, 0.25, 0], ["O", "4i", 0.0742, 0, 0.3426], ["O", "4i", 0.306, 0, 0.0604], ["O", "8j", 0.1281, 0.1876, 0.6957], ["O", "8j", 0.1351, 0.2096, 0.0725]], "relaxed_in": "r²SCAN", "starting_structure": "a calculated one from the Alexandria database"}, "ground_state": {"method": "r²SCAN", "program": "dft", "energy_above_hull_meV_per_atom": 88, "magnetic_order": "antiferromagnetic"}, "notes_on_the_results": {"notes": ["Electrons: 23.8 mₑ along b, 170 at 4° from c and 890 at 4° from the normal to the bc plane, with a harmonic mean of 61. Their density-of-states mass, with all bands and valleys, is 24.0 mₑ. At the edge's own wavevector, the next band of its spin lies 0.02 eV higher. Among the states within 0.1 eV of the edge, that vertical distance falls to zero.", "Holes: 530 mₑ along a, 1100 along b and 44000 normal to the ab plane, with a harmonic mean of 1100. Their density-of-states mass, with all bands and valleys, is 20.1 mₑ. At the edge's own wavevector, the next band of its spin lies 0.52 eV lower. Among the states within 0.1 eV of the edge, that vertical distance is no smaller.", "HSE06 puts a band edge in another valley, so the masses may differ from these.", "The gap of these bands, 0.66 eV, is well under HSE06's, 2.85, so their edges may be other states than the real ones, or have other shapes.", "The magnetic cell is twice as large as the crystal's primitive cell. That folds the bands, so the next band can be the same one, brought from another wavevector.", "A check of the slopes at some points suggests that the interpolation makes the electrons about 9% too heavy.", "The remaining notes are on the crystal's structure and ground state.", "The crystal's relaxation began in space group R-3m with 18 atoms in the primitive cell, and didn't keep that symmetry.", "Against the structure on which the magnetic orders were first compared, the lowest one's relaxation shifts atoms by up to 0.14 Å.", "The ground state's band edges weren't searched for again with spin–orbit coupling, so its gap with that may be too wide."], "on_the_method": {"known_error": "We have no test on magnets or on bands as narrow as its electrons' and holes', whose masses depend strongly on the functional, and whose real carriers often hop as small polarons."}}, "run_times": {"this_property": ["r²SCAN single point with band energies, 7 runs (36 atoms, 64 k-points, spin-polarised): from 70 s (bands at 44 k-points) to 10 min (bands at 160 k-points) on 16 vCPUs, summing to 35 min.", "BoltzTraP2, band interpolation and Boltzmann transport (36 atoms, 14 bands, 38 irreducible k-points): 4 s on 4 vCPUs (Intel Xeon).", "Together these used 9.5 vCPU-hours."]}}